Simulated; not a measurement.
{"formula": "Na2MgI2Br2", "space_group": "Cmmm", "property": "effective masses", "method": {"name": "r²SCAN+rVV10 without spin–orbit coupling or phonons, as the bare bands' conductivity masses, averaged over each edge's carriers at 300 K", "program": "The DFT code and BoltzTraP2 26.3.1", "known_error": "In our tests against HSE06 with spin–orbit coupling, r²SCAN's mean masses were 8% off for the electrons of 12 semiconductors and 13% off for the holes of nine, which were mostly too light."}, "notes": ["A carrier's mass is the harmonic mean over directions.", "The distance to the next band is the least at one k-point, among the states within 0.1 eV of the edge.", "Spin–orbit coupling on its heavy atoms can change the masses markedly.", "Coordinates of k are in the reciprocal axes of the conventional cell.", "The remaining notes are on the crystal's structure and ground state.", "The gap of a halide in r²SCAN+rVV10 is typically 25 to 35% too narrow, by our tests.", "With spin–orbit coupling a gap in r²SCAN+rVV10 is usually too narrow, so it needn't be nearer the real one than the gap without."], "caution": "Some of these results are doubtful; see the notes after them.", "structure": {"cell": {"a": 8.278, "b": 12.478, "c": 4.144}, "sites": [["Na", "4e", 0.25, 0.25, 0], ["Mg", "2c", 0.5, 0, 0.5], ["I", "4g", 0.2501, 0, 0], ["Br", "4j", 0, 0.2821, 0.5]], "relaxed_in": "r²SCAN+rVV10", "starting_structure": "a calculated one, made by putting other elements into a structure from the Materials Project or the Crystallography Open Database and relaxing it with the learned potential PET-OMat"}, "values": {"electron_mass_mₑ": 0.51, "electron_masses_by_direction_mₑ": {"along a": 0.49, "along c": 0.5, "along b": 0.56}, "electron_density_of_states_mass_mₑ": 0.51, "effective_density_of_conduction_states_at_300_K_per_cm3": 9.2e+18, "conduction_bottom_at": "zone-boundary point k = (0, 1, 0.5)", "distance_to_the_next_conduction_band_eV": 1.28, "hole_mass_mₑ": 1.1, "hole_masses_by_direction_mₑ": {"along a": 0.43, "along c": 2.4, "along b": 42}, "hole_density_of_states_mass_mₑ": 4.8, "effective_density_of_valence_states_at_300_K_per_cm3": 2.7e+20, "valence_top_at": "zone-boundary point k = (0, 1, 0.5)", "distance_to_the_next_valence_band_eV": 0.0}, "ground_state": {"method": "r²SCAN+rVV10", "program": "dft", "energy_above_hull_meV_per_atom": 24, "magnetic_order": "none"}, "notes_on_the_results": {"notes": ["With spin–orbit coupling the valence top is at Γ, so the holes' masses may differ from these."]}, "run_times": {"this_property": ["r²SCAN+rVV10 single point with band energies, 2 runs (7 atoms, 54 k-points): 12 s (bands at 54 k-points) and 16 s (bands at 69 k-points) on 4 vCPUs (Intel Xeon).", "r²SCAN+rVV10 single point with band energies, 4 runs (7 atoms, 54 k-points): from 7 s (bands at 282 k-points) to 11 s (bands at 320 k-points) on 16 vCPUs (Intel Xeon), summing to 33 s.", "BoltzTraP2, band interpolation and Boltzmann transport (7 atoms, 6 bands, 621 irreducible k-points): 24 s on 4 vCPUs (AMD EPYC).", "Together these used 12 vCPU-minutes."]}}